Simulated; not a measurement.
{"formula": "ZrGe2", "space_group": "Cmcm", "property": "dilute substitutional solute", "of": {"solute": "B", "on_the_site_of": "Ge"}, "method": {"name": "r²SCAN supercell, relaxed in a fixed cell and corrected for its strain", "program": "dft", "known_error": "In pure non-magnetic metals, plain r²SCAN missed 22 measured heats of solution by 0.13 eV on average and up to 0.5, 32 changes of volume by 0.6 Å³ and up to 3.8, with transition metals' the worst, and 18 bindings with a vacancy by 0.07 eV and up to 0.2, and all three heats at saturation were 0.3 to 0.7 eV too high; no compound was checked."}, "notes": ["One atom of B took the place of one of Ge in a supercell of 54 atoms that repeats every 9.5 Å, and the atoms were relaxed in the fixed cell. Each of two unlike sites was calculated.", "An element's sites are numbered in the order in which the structure lists them."], "caution": "Some of these results are doubtful; see the notes after them.", "structure": {"cell": {"a": 3.815, "b": 15.235, "c": 3.77}, "sites": [["Zr", "4c", 0, 0.1062, 0.25], ["Ge", "4c", 0, 0.4425, 0.25], ["Ge", "4c", 0, 0.7496, 0.25]], "relaxed_in": "r²SCAN", "starting_structure": "a measured one from the Crystallography Open Database"}, "values": {"replaces": "Ge", "site": ["Ge", "4c", 0, 0.4425, 0.25], "heat_of_solution_from_its_element_eV": 0.7, "chemical_potential_of_the_replaced_atom_for_that_heat_from_its_element_eV": -0.13, "heat_of_solution_at_saturation_eV": 1.49, "change_of_volume_Å3_per_solute_atom": -11.7}, "ground_state": {"method": "r²SCAN", "program": "dft", "energy_above_hull_meV_per_atom": 0, "magnetic_order": "none"}, "notes_on_the_results": {"notes": ["Its heat of solution on Ge1 is 0.70 eV, counted from α-rhombohedral B (space group R-3m). That is for the growth of the host that favours the solute most, with a chemical potential, counted from the element at 0 K, of −0.13 eV for Ge, in equilibrium with solid ZrGe from the Materials Project. The heat would be 1.56 eV on Ge2. At saturation the heat on Ge1 is 1.49 eV, with chemical potentials, counted from the elements at 0 K, of −0.66 eV for B and 0.00 eV for Ge, in equilibrium with solid ZrB₂ from the Materials Project. The higher the heat at saturation, the less dissolves there. The other elements' sites weren't calculated, and may be cheaper.", "With the B on Ge1, relaxing moves the nearest atoms: 2 Ge by 0.18 Å inwards; 4 Zr by 0.11 Å inwards. The B ends 0.27 Å off the site, and as nearest neighbours has 2 Ge at 2.23 Å and 4 Zr at 2.76 Å. By the cell's stress and the host's bulk modulus, each atom of B would shrink the crystal by 11.7 Å³, or 64% of a mean atom's volume. For the fixed cell's strain, 0.03 eV has been taken off its energy there. For a large misfit, larger cells changed the heats by up to 0.2 eV in our three tests, and may change them by more. This state has no moments, and no run started with one on the solute.", "On Ge2 the B would change the volume by −10.4 Å³, and has 4 Ge at 2.48 Å and 4 Zr at 2.85 Å.", "No site between the atoms was calculated, and B usually prefers one in a metal. Each cell was relaxed again after the B had been pushed 0.3 Å off its place, so that no symmetry could hold it. That gained no more than 0.02 eV. A lower form may still have been missed. Zero-point motion and the entropy of vibrations are left out."]}, "run_times": {"this_property": ["Choice of a supercell: 3 s on 16 vCPUs (Intel Xeon).", "r²SCAN single point (6 atoms, 1,296 k-points): 17 s on 4 vCPUs (Intel Xeon 6975P-C).", "r²SCAN single point, 2 runs (6 atoms, 1,296 k-points): 18 to 20 s each on 4 vCPUs (AMD EPYC).", "r²SCAN single point, 4 runs (54 atoms): from 35 s (16 k-points, spin-polarised) to 99 s (144 k-points) on 16 vCPUs (AMD EPYC), summing to 4.5 min.", "r²SCAN relaxation in a fixed cell, 6 runs (54 atoms, 16 k-points): from 26 s (4 steps) to 63 s (5 steps) on 16 vCPUs (AMD EPYC), summing to 4.1 min.", "Together these used 2.4 vCPU-hours.", "Its runs, timed or not, include those on the perfect crystal, but not any shared ones behind its elements' energies and its competing phases."]}}